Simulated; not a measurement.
{"formula": "LaN", "space_group": "Fm-3m", "property": "an error bar on a formation energy", "method": {"name": "BEEF-vdW's ensemble, starting from the crystal as relaxed in r²SCAN", "program": "VASP 6.6.1", "settings": {"compare": "elements"}, "run_in": "BEEF-vdW", "as_run": ["Energies in BEEF-vdW, by VASP. Each spread is one standard deviation over its ensemble of functionals, with the structures and densities held.", "The crystal was relaxed again in BEEF-vdW, and its volume grew by 1.2%."], "by_quantity": ["formation energy: BEEF-vdW, with its ensemble's spread"], "in_general": "The crystal, its elements and competing phases are relaxed in BEEF-vdW, a trained functional with an ensemble of variants (Wellendorff et al., 2012). Of our 124 nonmagnetic compounds, 65% had a measured enthalpy within one spread. BEEF-vdW's formation enthalpies were 0.18 eV per atom too shallow for insulators, 0.12 for carbides, nitrides and borides, and about right for intermetallics. The spread misses errors that all variants share, as in NiO. VASP gives the energies, their parts, forces and stresses, and ASE makes the ensemble's members from the parts. Our own scripts step the structures to their minima, take differences between phases, and work out the members' spread and shares."}, "notes": ["Energies in BEEF-vdW, by VASP. Each spread is one standard deviation over its ensemble of functionals, with the structures and densities held.", "It wasn't set against any competing phase."], "values": {"formation_energy_in_BEEF-vdW_in_eV_per_atom": -1.293, "spread_of_the_formation_energy_over_BEEF-vdW's_ensemble_in_eV_per_atom": 0.238}, "structure": {"cell": {"a": 5.305}, "sites": [["La", "4a", 0, 0, 0], ["N", "4b", 0.5, 0.5, 0.5]], "relaxed_in": "r²SCAN", "starting_structure": "a measured one from the Crystallography Open Database"}, "notes_on_the_results": {"notes": ["The crystal was relaxed again in BEEF-vdW, and its volume grew by 1.2%.", "Formation energy: −1.293 eV per atom, with a spread of 0.238, from double hcp La (space group P6_3/mmc) and N₂ molecules."], "on_the_method": {"uncertainty_of_the_calculation": {"formation energy": "0.24 eV per atom"}}}, "run_times": {"this_calculation": ["VASP, BEEF-vdW single point, 3 runs (2 atoms): from 10 s (5×5×5 k-mesh, light settings) to 47 s (12×12×12 k-mesh) on 16 vCPUs, summing to 74 s.", "The learned potential PET-OMat, finite-difference Hessian to precondition DFT's relaxation (2 atoms): 10 s on 4 vCPUs (Intel Xeon).", "VASP, BEEF-vdW relaxation (2 atoms, 6×6×6 k-mesh, 3 steps): 33 s on 16 vCPUs (AMD EPYC).", "VASP, BEEF-vdW single point with its error ensemble, 3 runs: from 15 s (2 atoms, 8×8×8 k-mesh) to 3.0 min (2 atoms, 1 k-point) on 16 vCPUs, summing to 5.2 min.", "Together these used 1.9 vCPU-hours."]}}